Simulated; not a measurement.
{"formula": "Au2InSn", "space_group": "Pm", "property": "optical response and colour of a metal", "method": {"name": "r²SCAN", "program": "dft", "known_error": "In our tests on 21 metals, its reflectance near 633 nm missed the measured one by 4 percentage points in the median, but by 19 to 28 in copper, TiN and AuAl₂, and in an earlier test by 38 in VN."}, "notes": ["The spectrum is that of independent particles, without local fields or spin–orbit coupling. The free electrons' damping isn't calculated, but taken as 0.1 eV. The transitions between bands are smeared by 0.1 eV, and their lifetimes, which would smooth peaks and dips, are left out.", "A reflectance is a flat surface's at normal incidence, and the colour is that of its mirror reflection in daylight. They and ε are means over polarisations. The film is free-standing and has that mean ε, and the sunlight is AM1.5G. The sphere is far smaller than the wavelength, and a value for a range is a mean over photon energy.", "r²SCAN puts the filled d bands of Au too high, so any transitions from them begin too low, in a true metal by some tenths of an eV.", "The lowest plasmon is taken as the first energy at which ε₁ rises through zero with an ε₂ under 2, or under 5 if that zero is sharp. The strongest peak of energy loss can lie far higher. Over 8 eV ε₁ often grazes zero, so the plasmon can be many eV wide, and another zero could have counted. Its energy hasn't been tested against measurement."], "caution": "The crystal's structure or ground state is in some doubt; see the notes after the results.", "values": {"unscreened_plasma_energy_of_free_electrons_eV": 7.69, "least_unscreened_plasma_energy_over_polarisations_eV": 7.02, "polarisation_of_plasmon_and_onset": "in the direction in which the crystal conducts best", "lowest_plasmon_eV": 11.4, "interband_onset_eV": null, "reflectance_percent": {"450 nm": 78, "550 nm": 79, "633 nm": 82, "650 nm": 82}, "permittivity_at_633_nm": {"ε1": -27, "ε2": 19}, "interband_ε2": {"0.5 eV": 88, "0.75 eV": 73, "1 eV": 58, "1.25 eV": 45, "1.5 eV": 38, "2 eV": 17, "3 eV": 7.5, "5 eV": 3.8}, "plasmonic_quality_−ε1/ε2_at_633_nm": 1.4, "colour_CIELAB": {"L*": 91, "a*": 1, "b*": 1, "C*": 2}, "sunlight_absorbed_by_an_opaque_piece_percent": 18, "daylight_through_a_10_nm_film_percent": 19, "width_of_hyperbolic_range_eV": 0.0, "absorption_of_a_small_sphere_in_water_um2_per_um3": {"400 to 700 nm": 9.2, "700 to 1350 nm": 1.8}, "mean_interband_ε2_from_800_to_2500_nm": 58}, "structure": {"cell": {"a": 4.165, "b": 3.869, "c": 5.579, "beta": 104.6}, "sites": [["Au", "1a", 0, 0, 0], ["Au", "1b", 0.3319, 0.5, 0.3789], ["In", "1a", 0.8507, 0, 0.4803], ["Sn", "1b", 0.4848, 0.5, 0.8975]], "relaxed_in": "r²SCAN", "starting_structure": "a calculated one from the Alexandria database"}, "ground_state": {"method": "r²SCAN", "program": "dft", "energy_above_hull_meV_per_atom": 29, "magnetic_order": "none"}, "notes_on_the_results": {"notes": ["The free electrons' plasma energy is 7.69 eV (8.3 at 26° from a, 7.7 along b and 7.0 at 41° from c). The plasmon is given for light polarised in the direction in which the crystal conducts best. With the transitions between bands, the lowest plasmon lies at 11.40 eV, where that polarisation's ε₁ rises through zero and ε₂, with the free electrons' part, is 1.1.", "For light polarised in the direction in which the crystal conducts best, the ε₂ of the transitions between bands is already over 1 at 0.3 eV, the lowest energy that is looked at, so no onset is given. A clear window, in which it stays under 1 just above the plasmon, is looked for only where the plasmon lies under 5 eV.", "At 633 nm, depending on the polarisation, the reflectance runs from 80 to 83%, a contrast of 4 points by the unrounded values.", "The absorption of a small sphere of it in water has no strong, clear peak between 0.5 and 5 eV, but rises to 137 μm² per μm³ by 5 eV. The sphere's plasmon needs ε₁ near −3.5 and a small ε₂.", "The remaining notes are on the crystal's structure and ground state.", "The crystal's relaxation moved far from the starting structure.", "The crystal lies 29 meV per atom above another structure of this formula, one from Alexandria in space group P2_1/m."]}, "run_times": {"this_property": ["r²SCAN single point with independent-particle optics (4 atoms, 672 k-points, 336-point k-mesh for the optics, 60 bands, k·p interpolation between the k-points): 96 s on 4 vCPUs (Intel Xeon)."]}}